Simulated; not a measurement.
{"formula": "Zr4ZnSb", "space_group": "P4/mcc", "property": "plasma frequency and Fermi velocity", "method": {"name": "r²SCAN", "program": "The DFT code and BoltzTraP2 26.3.1", "known_error": "In our tests on 28 metals, its plasma frequencies missed the measured ones by 13% in the median and were mostly too high, most of all in the magnets Fe and FeSn, at 1.7 and 2.6 times the measured."}, "notes": ["BoltzTraP2 interpolated the bands from 1320 irreducible k-points. The sums over the Fermi surface are at 300 K, without spin–orbit coupling. The plasma frequency is Drude's, unscreened. All electrons are taken to have one mean free path λ, which isn't calculated. Correlations that make electrons heavier are left out."], "values": {"plasma_frequency_eV": 2.98, "rms_fermi_velocity_1e5_m_per_s": 2.96, "resistivity_times_mean_free_path_1e-16_ohm_m2": 17.7, "lowest_plasma_frequency_eV": 2.86, "highest_plasma_frequency_eV": 3.21, "resistivity_times_mean_free_path_along_best_axis_1e-16_ohm_m2": 17.2, "resistivity_times_mean_free_path_along_worst_axis_1e-16_ohm_m2": 17.9}, "structure": {"cell": {"a": 6.724, "c": 5.689}, "sites": [["Zr", "8m", 0.1432, 0.3395, 0], ["Zn", "2a", 0, 0, 0.25], ["Sb", "2c", 0.5, 0.5, 0.25]], "relaxed_in": "r²SCAN", "starting_structure": "a calculated one from the Alexandria database"}, "ground_state": {"method": "r²SCAN", "program": "dft", "energy_above_hull_meV_per_atom": 102, "magnetic_order": "none"}, "notes_on_the_results": {"notes": ["The plasma frequency is 2.86 eV in the ab plane and 3.21 along c, with a root mean square of 2.98. On their own k-mesh, these sums have 0.83 states per eV and atom at the Fermi level.", "The resistivity times λ is 17.9 × 10⁻¹⁶ Ω m² in the ab plane and 17.2 along c, with a harmonic mean of 17.7."]}, "run_times": {"this_property": ["r²SCAN single point with band energies (12 atoms, 160 k-points, bands at 42 k-points): 31 s on 4 vCPUs (Intel Xeon).", "r²SCAN single point with band energies, 8 runs (12 atoms, 160 k-points): from 7 s (bands at 90 k-points) to 90 s (bands at 1,320 k-points) on 16 vCPUs, summing to 4.8 min.", "BoltzTraP2, band interpolation and Boltzmann transport, 5 runs (12 atoms, 10 bands): from 3 s (42 irreducible k-points) to 13 s (1,320 irreducible k-points) on 4 vCPUs (AMD EPYC), summing to 26 s.", "Together these used 80 vCPU-minutes."]}}